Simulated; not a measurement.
{"formula": "RbPbSb", "space_group": "P6_3mc", "property": "Bader charges", "method": {"name": "r²SCAN+rVV10, with Bader's analysis of the density", "program": "our DFT code", "known_error": "In our tests on over 100 crystals, our DFT code's and VASP's mean charges of an element differed by 0.01 e in the median, and by about 0.3 e at most, in perchlorates, where our DFT code's match a calculation with all the electrons."}, "notes": ["A Bader charge is not an oxidation state: in a salt it's usually smaller, and in an alloy it also counts how the atoms share the space.", "Our own script averages the atoms' charges, and gives any maximum of the density on a bond between two like atoms of a non-metal or metalloid to those atoms.", "The values leave out spin–orbit coupling.", "The remaining notes are on the crystal's structure and ground state.", "The ground state's two gaps alone don't show whether spin–orbit coupling has inverted the bands.", "Without spin–orbit coupling, the gap in r²SCAN+rVV10 of a compound of Pb, Bi or Po can be far wider than the real one, as it is in PbTe and Bi₂Te₃.", "With spin–orbit coupling a gap in r²SCAN+rVV10 is usually too narrow, unless the bands are inverted, so it needn't be nearer the real one than the gap without."], "values": {"mean_charges_e": {"Rb": 0.73, "Pb": -0.01, "Sb": -0.72}, "mean_basin_volumes_Å3": {"Rb": 31.3, "Pb": 42.2, "Sb": 45.6}}, "structure": {"cell": {"a": 4.569, "c": 13.174}, "sites": [["Rb", "2b", "1/3", "2/3", 0], ["Pb", "2a", 0, 0, 0.2063], ["Sb", "2b", "1/3", "2/3", 0.315]], "relaxed_in": "r²SCAN+rVV10", "starting_structure": "a calculated one, made by putting other elements into a structure from the Materials Project or the Crystallography Open Database and relaxing it with the learned potential PET-OMat"}, "ground_state": {"method": "r²SCAN+rVV10", "program": "our DFT code", "energy_above_hull_meV_per_atom": 0, "magnetic_order": "none"}, "run_times": {"this_property": ["Our DFT code, r²SCAN+rVV10 single point with Bader charges (6 atoms, 192 k-points): 26 s on 4 vCPUs (Intel Xeon)."]}}